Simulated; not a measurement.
{"formula": "Cu2HgSnS4", "space_group": "I-42m", "property": "point defect", "of": {"defect": "S vacancy"}, "method": {"name": "r²SCAN supercell at one k-point, searched from several starting structures in PBEsol, corrected for its size, and set against HSE06's band edges", "program": "VASP 6.6.1, with our DFT code for the band edges and the permittivity, and pydefect 0.10.1 for the correction", "known_error": "Seven anion vacancies' levels were 0.6 eV from measured ones on average; formation energies were 0.5 eV off for Schottky and Frenkel pairs, nearly all in halides, and a like calculation of neutral oxygen vacancies was 0.8 eV off; those tests had no host whose gap r²SCAN closes."}, "notes": ["Charges from +2 to −2 were calculated, in a supercell of 48 atoms whose images lie 10.4 Å apart. There, at one mean-value k-point, away from Γ, VASP relaxed 13 defect structures with PBEsol, and then, with r²SCAN, the best at each charge that the defect held. A relaxation stops, often at its first step in the second functional, once it is predicted to gain under 4 meV more in the first or 8 meV in the second, and that gain is counted. One that runs out of steps may have up to 50 meV left. The size correction (after Kumagai and Oba) uses a static permittivity of 18.3 to 18.4 by axis, from our DFT code's perturbation theory with r²SCAN. That functional gives this crystal next to no gap, so the permittivity is a rough one, from a coarse k-mesh that avoids the points of high symmetry.", "Only the nearest neighbours are listed, so longer bonds may be left out.", "The remaining notes are on the crystal's structure and ground state.", "r²SCAN puts Cu's and Ag's filled d levels too high, so such a compound's gap is typically 0.6 to 1.1 eV too narrow, and can close."], "caution": "Some of these results are doubtful; see the notes after them.", "values": {"host_band_gap_eV": 0.69, "stable_charges": [0], "transition_levels": [], "formation_energy_with_fermi_level_at_valence_band_top_eV": {"0": 0.83, "-1": 1.86, "-2": 2.82}, "formation_energy_with_fermi_level_in_mid_gap_eV": 0.83, "growth_for_these_energies": {"favours_the_defect": "most", "chemical_potentials_from_elements_at_0_K_eV": {"S": -0.48}, "in_equilibrium_with": ["the phases into which the crystal would decompose, in its place", "elemental Hg", "solid SnS₂ from the Materials Project", "solid Cu₃SnS₄ from Alexandria"]}}, "structure": {"cell": {"a": 5.587, "c": 10.934}, "sites": [["Cu", "4d", 0, 0.5, 0.25], ["Hg", "2a", 0, 0, 0], ["Sn", "2b", 0, 0, 0.5], ["S", "8i", 0.2399, 0.2399, 0.3588]], "relaxed_in": "r²SCAN", "starting_structure": "a calculated one from the Materials Project"}, "ground_state": {"method": "r²SCAN", "program": "our DFT code", "energy_above_hull_meV_per_atom": 6, "magnetic_order": "none"}, "notes_on_the_results": {"notes": ["Aligned by the mean electrostatic potential, HSE06's valence-band top lies 0.58 eV below r²SCAN's, and its conduction-band bottom 0.11 eV above r²SCAN's, whose gap is 0.00 eV with the supercell's settings. Since its bands meet or nearly do, r²SCAN's edges needn't be the same states as HSE06's, so whatever rests on them is rough. Spin–orbit coupling is left out, and may narrow that gap by up to a few tenths of an eV. Unless it is said below, a deep level stays put while those edges move, so its depth changes by that edge's shift.", "The defect is neutral at every Fermi level, with no level in the gap. No negative state was found to be stable in the gap (though the crossing (0/−1) lies only 0.34 eV inside the conduction band).", "At a charge of 0, its 2 nearest Cu (at first 2.31 Å away) move about 0.6 Å outwards, its nearest Sn (at first 2.44 Å away) moves about 0.35 Å inwards, and its nearest Hg (at first 2.57 Å away) moves about 0.65 Å inwards.", "At a charge of −2 it or the atoms near it can rearrange, but the best such structure that was found misses being stable by 0.61 eV where it comes nearest: one Hg atom nearby moves 1.9 Å towards the site, and then has 2 Cu at 2.79 to 2.90 Å, 3 S at 2.93 to 3.34 Å and 1 Sn at 3.03 Å.", "These energies put the crystal 6 meV per atom above its competing phases of other formulas, which is within the functional's error, so it is taken as level with them, which narrows the chemical potentials' range or fixes them."]}, "run_times": {"this_property": ["Our DFT code, r²SCAN single point (8 atoms, 75 k-points): 6 s on 4 vCPUs (AMD EPYC).", "Our DFT code, HSE06 single point with band energies, 2 runs (8 atoms, 5×5×5 k-mesh): 45 s (bands at 1 k-point) and 64 s (bands at 3 k-points) on 16 vCPUs (AMD EPYC).", "Our DFT code, HSE06 single point (8 atoms, 5×5×5 k-mesh): 38 s on 16 vCPUs (AMD EPYC).", "Our DFT code, r²SCAN single point with band energies (8 atoms, 147 k-points, bands at 4 k-points): 13 s on 4 vCPUs (Intel Xeon).", "Our DFT code, r²SCAN DFPT permittivity and Born charges with their ground state (8 atoms, 75 k-points): 9.5 min on 4 vCPUs (AMD EPYC).", "Our DFT code, r²SCAN DFPT Γ-point phonons with their ground state (8 atoms, 75 k-points): 7.8 min on 16 vCPUs (AMD EPYC).", "pydefect, finite-size charge corrections, 11 runs: 2 to 3 s each on 4 vCPUs (AMD EPYC), summing to 26 s.", "Its runs, timed or not, include those on the perfect crystal, and any on an element, but not those behind its hull of competing phases."]}}